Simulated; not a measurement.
{"formula": "Ag3MnF8", "space_group": "R-3", "property": "orbital make-up of the electronic states", "method": {"name": "r²SCAN+U (U = 1.7 eV on Mn), with Löwdin's projections of the states", "program": "our DFT code", "known_error": "In our tests on eleven compounds of Cr to Ni, VASP's U, which acts on other orbitals than our DFT code's, gave the d states 1 to 9 points more of the valence edge, in one made the lowest empty state another band's, and moved the d states' centre up by up to 0.4 eV and the anion's p down by up to 0.6 in the five where those were compared, while another choice of orbitals often changes a share by 10 to 60% of itself."}, "notes": ["Our DFT code projects the states on free atoms' orbitals, made orthogonal by Löwdin's method, and our own script averages over energy, so counts and shares are approximate.", "A shell's centre is the mean energy of the middle 80% of its filled states, over all its element's atoms, and its marks are the means around their 10% and 90% points. Its count includes its share of the bonds, so a formally empty shell has one too.", "What a shell has below the lowest energy that is counted, as in the 2s bands of N, O and F, is left out, so its count can be short.", "Energies are from the Fermi level, and states are counted down to −12 eV. A shell may have gaps between its marks, so its centre is a mean and needn't be a level. Weight in a distant band can pull a mark far out, and the centre too.", "The U lowers the filled states of the shell that it acts on and raises the empty ones, so these figures depend on its size.", "Densities of states are of both spins, and are converged to about 5%, except beside narrow peaks and in dips. Those at the Fermi level are averaged over about 0.1 eV, so beside a steep edge they take in its tail.", "The rest of the states lies in shells that aren't named, such as most elements' outer s, or in no orbital, as between the atoms. Most metals' empty p shells aren't projected on, so their neighbours' counts and shares take in part of that weight.", "The remaining notes are on the crystal's structure and ground state.", "r²SCAN+U can choose the wrong magnetic order, or give one to a crystal that really has none."], "caution": "The crystal's structure or ground state is in some doubt; see the notes after the results.", "structure": {"cell": {"a": 7.428, "c": 10.141}, "sites": [["Ag", "9d", 0.5, 0, 0.5], ["Mn", "3b", 0, 0, 0.5], ["F", "6c", 0, 0, 0.1454], ["F", "18f", 0.0985, 0.5417, 0.2677]], "relaxed_in": "r²SCAN+U (U = 1.7 eV on Mn)", "starting_structure": "a guess, made by putting other elements into another crystal's structure, and relaxing or resizing it with learned potentials"}, "values": {"filled_shells": {"Ag 4d": {"electrons_per_atom": 9.7, "centre_eV": -1.79, "lower_mark_eV": -4.1, "upper_mark_eV": -0.9}, "Mn 3d": {"electrons_per_atom": 4.6, "centre_eV": -5.58, "lower_mark_eV": -7.0, "upper_mark_eV": -2.7}, "F 2p": {"electrons_per_atom": 5.6, "centre_eV": -4.49, "lower_mark_eV": -6.3, "upper_mark_eV": -2.5}}, "states_at_the_fermi_level_per_eV_per_atom": 0.41, "mean_states_per_eV_per_atom_in_ranges_from_the_fermi_level": {"−1.5 to 0 eV": 0.66, "−0.3 to 0 eV": 0.27, "0 to 0.3 eV": 0.28, "0 to 1.5 eV": 0.15}, "shares_at_the_fermi_level_percent": {"Ag 4d": 63, "F 2p": 26, "Mn 3d": 4, "the rest": 6}, "states_at_the_fermi_level_per_eV_per_atom_of_its_element": {"Ag 4d": 1.03, "Mn 3d": 0.21, "F 2p": 0.16}}, "ground_state": {"method": "r²SCAN+U", "program": "our DFT code", "energy_above_hull_meV_per_atom": 0, "magnetic_order": "ferromagnetic", "kind_of_order_is_decided_in_this_method": false}, "notes_on_the_results": {"notes": ["Within 1.5 eV of the Fermi level the density of states, per eV and atom and averaged over about 0.1 eV, is highest (1.60) at the lower end of that range. Unaveraged, it is under 0.002, as in a gap or a very light band, from about +0.28 to +1.18 eV.", "The remaining notes are on the crystal's structure and ground state.", "The crystal's relaxation began in space group P-1 with 12 atoms in the primitive cell, and ended within 0.03 Å of the higher symmetry of space group R-3.", "Learned potentials relaxed some other structures of this formula and put them higher, and DFT didn't calculate them, so one may still be lower.", "The magnetic order is undecided, since the lowest states are too close to rank with confidence.", "The electrons with a U may settle in several states, and this is the lowest that a search found in this cell.", "The ground state's Fermi level lies about 0.3 eV below a gap of about 0.9 eV, with 1 hole between them for every 12 atoms.", "The crystal comes out as a metal with its U, which suits insulators: a U favours moments, and an order of charges or orbitals that would open a gap can be missed."]}, "run_times": {"this_property": ["Our DFT code, r²SCAN+U single point with density of states (12 atoms, 7×7×7 k-mesh, 12×12×12 k-mesh for the density of states, spin-polarised): 45 s on 16 vCPUs (AMD EPYC)."]}}